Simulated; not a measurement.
{"step": "Si–H–Si → Si–Si + H on a nearby anion, in a cell of charge +1", "site": "a vacancy of O", "place": "0.1 Å into the Si₀.₇₅Ge₀.₂₅ from interface 1, strained Si₀.₇₅Ge₀.₂₅(110) under SiO₂", "stack": "SiO₂ on strained Si₀.₇₅Ge₀.₂₅(110)", "series": ["the reactions of one O vacancy (at O161, a vacancy of O) in a stack of SiO₂ on strained Si₀.₇₅Ge₀.₂₅(110), by the reagent"], "model": "The clean cell has 231 atoms and is 10.9 × 11.5 Å in the plane. It repeats 19 Å of Si₀.₇₅Ge₀.₂₅ and 12 Å of amorphous SiO₂, with no vacuum. In the plane the Si₀.₇₅Ge₀.₂₅ has r²SCAN's lattice constant of Si (a = 5.444 Å). The alloy has its share of Ge in each plane, at random, but its atoms that bond to the film's anions are all Si, and so are those that bear H. Its band edges are those of a 16-atom cell, which in r²SCAN lay within 0.06 eV (about 10% of the gap) of the mean of six random 64-atom ones. The film is one small, fully bonded network of about 2.3 g/cm³, which stands in for the glass. The channel's atoms with one, two and three bonds to O number 10, 1 and 0 at interface 1, and 10, 0 and 0 at interface 2. The cell has the bonds of a model of SiO₂ on Si(110). That is one of 48 networks that were annealed by switching bonds under a model of springs, with six H atoms on chosen sorts of site. The learned potential PET-MAD relaxed the lowest, and r²SCAN chose among eight for a low energy, a clean gap, a small field in the channel and a usual density. The cell was aged until 47 anneals and pushes with PET-MAD proposed nothing that r²SCAN put 0.01 eV lower. r²SCAN then relaxed its atoms and its period. A real interface has many local structures, and this is only one.", "method": "Plane-wave PAW DFT in our DFT code, with waves that fade out about a cutoff of 510 eV and end at 561, the one k-point (¼, ¼, ¼) and 0.01 eV of Gaussian smearing. A model of springs sketched routes for this step, with its possible partners and the sides from which they meet. A learned potential followed those, and proposed 4 routes. The meta-GGA r²SCAN took a single point at each one's top, and relaxed the ends of each, with all atoms free in a fixed lattice. It ran a climbing-image nudged elastic band of five inner images on 2 of them, and the one with about the lowest top is given, with a preference for the named bonds and for low ends. The screened hybrid HSE06 then relaxed that route's ends and band again. The values in the double range-separated hybrid HISS are single points on HSE06's structures. A charge's periodic images are removed by this study's own solution of Komsa and Pasquarello's model for layered dielectrics. A band edge is the bulk's in the same functional, lined up by the potential in its layer. Every functional's start, top and end were solved with a search for lower electronic states. This is one step at one site of one model, and another mechanism can be lower. The energies have no vibrations, tunnelling or temperature.", "known_errors": "Against 10 measured activation energies of H₂'s reaction with dangling bonds and of the H's loss, with zero-point terms, HSE06 was 0.35 eV off on average (16% of their size). That missed our marks, but beat predicting no change between like cases. The others' mean misses were: HISS 0.36 eV (17%), r²SCAN 0.39 eV (18%). At the Si and Ge of a channel, its barriers counted from H₂ in the gas were on average 0.33 eV too low (21%), and its energies to free an H atom 0.48 eV too high (18%). Some of the measured barriers count from H₂ dissolved in the oxide, which could move that first error by 0.1 eV (6%) either way. Those are all in Si, SiGe, SiC or SiO₂, and no other material's, passivant's or step's energy was checked. In 162 cases drawn at random, a wider search from another seed found a top over 0.1 eV lower in r²SCAN for 11, by up to 1.05 eV (65% of its barrier). In 124 cases, VASP's r²SCAN barrier on the same structures differed by 0.01 eV on average (0.9%).", "notes": ["In r²SCAN another route's end, with the products placed otherwise, lies 0.13 eV under this one's, so the barrier from there is that much higher."], "conventions": "The reaction energy is the end's less the start's. Each is this route's own local minimum, with the reactants or the products side by side, and their lowest form can lie well under it. Atoms keep their numbers in the clean stack, but for added ones and the site's own H, which follow those, and z runs across the layers. Each near atom is given in one periodic image, so a bond may cross the cell's edge. An IAO charge is an atom's charge in our DFT code's intrinsic atomic orbitals. This thin cell's gap is wider than the bulk's, so it can hold a carrier on atoms that it would leave in a thick layer.", "bonds_in_HSE06": {"broken": ["Si112–H232", "Si137–H232"], "formed": ["Si112–Si137", "O179–H232"]}, "barrier_eV": {"HSE06": 1.87, "HISS": 2.12, "r²SCAN": 1.87}, "reverse_barrier_eV": {"HSE06": 1.61, "HISS": 1.77, "r²SCAN": 1.48}, "reaction_energy_eV": {"HSE06": 0.27, "HISS": 0.35, "r²SCAN": 0.39}, "agreement_of_the_functionals": {"spread_of_the_barrier": "0.25 eV, or 13% of HSE06's barrier", "all_give_the_reaction_energy_one_sign": true}, "paths": {"HSE06": {"distance_along_it_angstrom": [0.0, 0.76, 1.58, 2.36, 3.34, 4.16, 5.0], "uncorrected_energy_eV": [0.0, 0.34, 1.86, 0.81, 0.39, 0.31, 0.24], "lengths_angstrom": {"Si112–Si137": [3.16, 2.91, 2.53, 2.4, 2.38, 2.39, 2.41], "Si112–H232": [1.71, 1.62, 1.93, 2.73, 3.45, 3.96, 4.33], "Si137–H232": [1.62, 1.7, 1.76, 2.13, 2.29, 2.35, 2.38], "O179–H232": [2.49, 2.16, 1.33, 0.98, 0.98, 0.97, 0.98]}}, "r²SCAN": {"distance_along_it_angstrom": [0.0, 0.82, 1.65, 2.57, 3.42, 4.35, 5.05], "uncorrected_energy_eV": [0.0, 0.37, 1.86, 0.81, 0.49, 0.42, 0.37], "lengths_angstrom": {"Si112–Si137": [3.18, 2.89, 2.51, 2.39, 2.38, 2.39, 2.41], "Si112–H232": [1.73, 1.62, 1.95, 2.89, 3.5, 4.06, 4.34], "Si137–H232": [1.61, 1.72, 1.77, 2.18, 2.3, 2.36, 2.38], "O179–H232": [2.49, 2.18, 1.32, 0.98, 0.98, 0.97, 0.98]}}}, "hydrogen's_vibrations_in_r²SCAN": {"moving_atoms_with_all_others_held": ["H232"], "harmonic_modes_per_cm": {"start": [759, 919, 1615], "top": ["1369i", 705, 1414], "end": [454, 1165, 3345]}, "zero_point_energy_to_add_eV": {"barrier": {"H": -0.073, "D": -0.052}, "reverse_barrier": {"H": -0.176, "D": -0.125}, "reaction_energy": {"H": 0.104, "D": 0.073}}}, "rates": {"about": "Estimates as (kT/h) exp(−barrier/kT), with any zero-point term above, and with no entropy or tunnelling. They are for atoms that already lie as at that end, so the supply of a reactant isn't in them. A barrier under 0.15 eV has none, nor has a path with no top between its ends, or an end that is held or that lies over a dip. The isotope ratio is from the harmonic partition functions of the modes above. An error of 0.1 eV is a factor of 18 at 125 °C, and of 6 at 400 °C.", "forward at 125 °C": {"log10_per_second": {"HSE06": -9.8, "HISS": -13.0, "r²SCAN": -9.8}, "spread_in_decades": 3.2, "rate_over_that_with_D_for_every_moving_H": 1.9}, "forward at 400 °C": {"log10_per_second": {"HSE06": -0.3, "HISS": -2.2, "r²SCAN": -0.3}, "spread_in_decades": 1.9, "rate_over_that_with_D_for_every_moving_H": 1.6}, "reverse at 125 °C": {"log10_per_second": {"HSE06": -5.2, "HISS": -7.3, "r²SCAN": -3.6}, "spread_in_decades": 3.7, "rate_over_that_with_D_for_every_moving_H": 4.9}, "reverse at 400 °C": {"log10_per_second": {"HSE06": 2.4, "HISS": 1.2, "r²SCAN": 3.4}, "spread_in_decades": 2.2, "rate_over_that_with_D_for_every_moving_H": 2.6}}, "electrons_in_HSE06": {"gap of Si₀.₇₅Ge₀.₂₅, eV": 0.9, "start": {"iao_charges": {"H232": -0.18, "Si137": 1.71, "Si112": 0.15, "O179": -0.87}, "localised orbitals over the valence edge of Si₀.₇₅Ge₀.₂₅": [{"eV": 0.86, "spin": "both", "filling": 0.0, "largest_shares": {"Si112": 0.25, "H232": 0.12, "Si109": 0.07, "Si137": 0.07}}]}, "top": {"iao_charges": {"H232": 0.24, "Si137": 1.56, "Si112": -0.18, "O179": -0.8}}, "end": {"iao_charges": {"H232": 0.43, "Si137": 1.4, "Si112": -0.13, "O179": -0.72}}}, "ends_in_HSE06": {"start": [{"atom": "H232", "bonds_angstrom": {"Si137": 1.623, "Si112": 1.712}, "bond_angles_degrees": [142.3]}, {"atom": "Si137", "bonds_angstrom": {"O166": 1.575, "O179": 1.589, "O205": 1.591, "H232": 1.623}, "bond_angles_degrees": [97.4, 101.6, 110.2, 113.3, 113.3, 119.6]}, {"atom": "Si112", "bonds_angstrom": {"H232": 1.712, "Si119": 2.339, "Si109": 2.393, "Ge101": 2.409}, "bond_angles_degrees": [95.3, 98.2, 109.8, 115.3, 116.9, 119.6]}, {"atom": "O179", "bonds_angstrom": {"Si137": 1.589, "Si120": 1.684}, "bond_angles_degrees": [140.0]}], "end": [{"atom": "H232", "bonds_angstrom": {"O179": 0.978}}, {"atom": "Si137", "bonds_angstrom": {"O166": 1.598, "O205": 1.619, "O179": 1.782, "Si112": 2.408}, "bond_angles_degrees": [99.1, 104.8, 107.7, 109.2, 116.8, 117.5]}, {"atom": "Si112", "bonds_angstrom": {"Si119": 2.356, "Si137": 2.408, "Ge101": 2.424, "Si109": 2.443}, "bond_angles_degrees": [85.8, 102.8, 104.3, 109.1, 109.4, 142.4]}, {"atom": "O179", "bonds_angstrom": {"H232": 0.978, "Si137": 1.782, "Si120": 1.855}, "bond_angles_degrees": [114.0, 115.7, 129.8]}]}, "near_atoms_in_HSE06_angstrom": {"start": {"H232": [0.99, 0.13, 0.43], "O179": [-1.22, 1.23, 0.67], "Si137": [0.3, 1.46, 1.05], "Si112": [2.05, -0.4, -0.81], "Si120": [-2.25, 1.35, -0.66], "Ge101": [0.45, -0.52, -2.6], "O166": [0.77, 1.25, 2.54], "O170": [-1.24, -2.53, 0.66], "O205": [0.91, 2.81, 0.47], "Si98": [-0.98, 1.4, -2.62], "O177": [0.39, -2.38, 2.63], "Si110": [-3.59, -0.57, -0.65], "Si119": [3.38, 1.52, -0.78], "Si117": [1.82, 3.26, -0.85], "Si109": [3.18, -2.5, -0.59], "O180": [-1.1, -0.76, 4.13], "Si159": [1.08, 1.82, 4.04], "O186": [4.21, 1.63, 0.64], "H121": [-4.5, -0.54, 0.53], "O229": [-2.76, 1.21, 3.67], "Si114": [-3.65, 3.24, -0.63], "O197": [4.06, -2.68, 0.77], "O220": [-0.33, 1.63, 4.81], "Si141": [-1.62, 0.65, 4.7], "O176": [-1.59, 4.94, 0.93], "O202": [1.5, 3.39, 4.06], "Si97": [4.65, 1.37, -2.71], "Si100": [4.55, -2.42, -2.54], "Si136": [-4.36, 0.94, 3.88]}, "top, those over 0.1 Å from the start": {"H232": [0.0, 0.0, 0.0], "O179": [-0.9, 0.86, 0.45], "Si137": [0.63, 1.34, 0.94], "Si112": [1.82, -0.31, -0.56], "Si120": [-2.18, 1.28, -0.71], "O166": [0.95, 1.18, 2.47], "Si109": [3.11, -2.39, -0.54], "O220": [-0.33, 1.62, 4.65]}, "end, those over 0.1 Å from the start": {"H232": [-1.68, 1.05, 1.62], "O179": [-1.19, 1.11, 0.77], "Si137": [0.58, 1.19, 0.9], "Si112": [1.83, -0.3, -0.53], "O166": [0.88, 1.13, 2.46], "O205": [0.81, 2.71, 0.41], "Si109": [3.09, -2.4, -0.52], "Si159": [1.12, 1.78, 3.94], "O229": [-2.73, 1.13, 3.55], "O220": [-0.32, 1.6, 4.67]}}, "other_routes_in_r²SCAN": ["Its top lies 0.02 eV over the given one's."], "run_times": ["r²SCAN relaxation in our DFT code (231 atoms): 51 s on 16 vCPUs (AMD EPYC).", "r²SCAN single point with a search for lower states in our DFT code, 4 runs (231 atoms): 130 to 226 s each on 16 vCPUs (AMD EPYC, AMD EPYC 9755).", "sketches of the reaction's routes from a model of springs: 5 s on 2 vCPUs (AMD EPYC).", "searches for saddles and their ends with a learned potential, and not DFT (231 atoms): 26 s on one shared H100.", "r²SCAN single point in our DFT code, 4 runs (231 atoms): 39 to 90 s each on 16 vCPUs (AMD EPYC, Intel Xeon).", "r²SCAN relaxation of a reaction's end in our DFT code, 8 runs (231 atoms): 83 to 319 s each on 16 vCPUs (AMD EPYC, AMD EPYC 9755, Intel Xeon).", "r²SCAN elastic band in our DFT code, 2 runs (231 atoms): 505 to 1,430 s each on 16 vCPUs (AMD EPYC, Intel Xeon).", "HSE06 relaxation in our DFT code (231 atoms): 279 s on 16 vCPUs (AMD EPYC).", "HSE06 single point with a search for lower states in our DFT code (231 atoms): 31 s on one H200.", "HSE06 relaxation of a reaction's end in our DFT code, 2 runs (231 atoms): 200 to 340 s each on 16 vCPUs (AMD EPYC, Intel Xeon 6975P-C).", "HSE06 elastic band in our DFT code (231 atoms): 3,413 s on 32 vCPUs (Intel Xeon).", "HSE06 single point with a search for lower states in our DFT code, 3 runs (231 atoms): 540 to 1,037 s each on 32 vCPUs (AMD EPYC, Intel Xeon).", "HISS single point with a search for lower states in our DFT code, 3 runs (231 atoms): 619 to 773 s each on 32 vCPUs (AMD EPYC, Intel Xeon).", "HISS single point with a search for lower states in our DFT code (231 atoms): 48 s on one H200.", "r²SCAN displacements of hydrogen in our DFT code, 3 runs (231 atoms): 181 to 194 s each on 16 vCPUs (AMD EPYC, Intel Xeon)."]}